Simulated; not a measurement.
{"formula": "Sc6Pd5Al", "space_group": "Cmmm", "property": "core-level binding energy in X-ray photoemission", "of": {"line": "Al 2p3/2"}, "method": {"name": "HSE06 without the valence electrons' spin–orbit coupling, with a core electron lifted to the Fermi level on one atom in a supercell of 48 atoms, and the valence electrons relaxed (ΔSCF)", "program": "dft", "known_error": "In our tests without moments, this calculation in HSE06 missed 25 measured lines of B to Ti by 0.45 eV on average, mostly on the low side."}, "notes": ["The energies are the calculation's own, with no measured line to set their scale. In the supercell, the DFT code's search for a lower state of the electrons was off. Satellites, vibrations and surfaces are left out."], "structure": {"cell": {"a": 4.664, "b": 14.142, "c": 6.621}, "sites": [["Sc", "4k", 0, 0, 0.2388], ["Sc", "8n", 0, 0.3298, 0.251], ["Pd", "2b", 0.5, 0, 0], ["Pd", "4i", 0, 0.1705, 0], ["Pd", "4j", 0, 0.1479, 0.5], ["Al", "2c", 0.5, 0, 0.5]], "relaxed_in": "r²SCAN", "starting_structure": "a calculated one from the Alexandria database"}, "values": {"binding_energy_from_the_fermi_level_eV": 71.99, "counted_from": "the Fermi level"}, "ground_state": {"method": "r²SCAN", "program": "dft", "energy_above_hull_meV_per_atom": 16, "magnetic_order": "none"}, "repeats": [{"of": "a core-hole calculation", "report": ["It gave no result. It was stopped before it finished."]}], "notes_on_the_results": {"notes": ["The same calculation in plain r²SCAN gives 73.53 eV. Part of that difference is the core's own, and alike in all of the element's crystals."]}, "run_times": {"this_property": ["HSE06 single point (12 atoms, 144 k-points): 42 s on 16 vCPUs (AMD EPYC).", "HSE06 ΔSCF core-level binding energy from a ground state and a spin-polarised core-hole run (48 atoms, 36 k-points): 79 min on 32 vCPUs (Intel Xeon).", "r²SCAN single point (12 atoms, 144 k-points): 14 s on 4 vCPUs (AMD EPYC).", "r²SCAN ΔSCF core-level binding energy from a ground state and a spin-polarised core-hole run (48 atoms, 36 k-points): 3.0 min on 16 vCPUs (AMD EPYC).", "Together these used 43 vCPU-hours."]}}